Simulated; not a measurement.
{"material": "amorphous SiO₂/largely crystalline HfO₂ with an oxide layer of 75% Gd and 25% B", "family": "dipole layers between amorphous silica and largely crystalline hafnia", "design": {"dopant": "B", "codopant": "Gd", "share": 75}, "added_cations_1e14_per_cm2": {"B": 1.81, "Gd": 5.44}, "method": "Learned potentials made this structure. NEP89 quenched the two films, and PET-MAD relaxed them, and then, with every mass set to 25 u, melted the middle of the stack at 5000 K, held it at 3200 K for 4.5 ps, cooled it to 1400 K in 9 ps and then to 100 K, and relaxed it. r²SCAN in VASP at 420 eV (PAW, Γ point, dipole correction) then relaxed it for up to 12 steps, towards 0.12 eV/Å. Atoms tagged 0 stayed where the potentials put them, and those tagged 2 moved as one body. A threshold shift is the vacuum step of a blank, which is the same stack with a layer of HfO₂, less this stack's. The learned potential is poor for open 4f shells, so it melted Y in place of Gd, and only the DFT relaxation tells the two apart. There Gd is trivalent, with its 4f electrons held in the core, so their levels are left out of the gap. Our DFT code has no PAW file of Eu, Gd or Yb with 4f in the core, so VASP calculated these cells. The undoped ones are our DFT code's.", "check_against_measurements": "This method missed its check: for six elements, differences between mean shifts were 0.32 V off, where 0.25 was allowed and predicting no change gives 0.44. That supports a large change's direction, and not its size. The other quantities are unchecked. No measured shift was compared for B. Measured with Gd alone, in other stacks: about −0.35 V from a cap of unknown dose, though +0.11 V without the gate's silicon overlayer (Caraveo-Frescas et al., Applied Physics Letters, 2012).", "limits": "There is no silicon channel, gate metal or fixed charge, and the layer was put at the interface by hand. The potentials have no explicit long-range electrostatics. PET-MAD's energies favour large dipoles more than r²SCAN's do, so it probably exaggerates differences between layers. The slab's free faces can set its gap. The melt's height is fixed by an assumed volume for each oxide, which the added thickness mostly repeats.", "note": "This is one small glass. Its step scatters from glass to glass by 0.6 to 1.2 V, depending on the layer, so only the mean of many is a prediction. A state's shares are of its weight inside VASP's PAW spheres, and another division would give other shares.", "zero_of_the_shifts": "The blank only adds HfO₂ to HfO₂, which should shift nothing, yet its vacuum step lies 0.26 ± 0.05 V from that of the stack with no layer, for an unknown cause. So the zero of these shifts is unsure by about that much, and those from the blank were mostly more negative than the measured ones.", "threshold_shift_of_all_cells_V": {"mean": -0.361, "standard_error": 0.087, "cells": 128, "mean_from_the_stack_with_no_layer": -0.096}, "r2SCAN": {"vacuum_step_hafnia_less_silica_eV": -1.196, "slab_gap_eV": 3.717, "highest_filled_state_shares": {"Si": 0.0, "O": 0.92, "Hf": 0.0, "Gd": 0.08, "B": 0.0}, "lowest_empty_state_shares": {"Si": 0.0, "O": 0.16, "Hf": 0.83, "Gd": 0.01, "B": 0.0}, "threshold_shift_V": -0.345, "largest_force_left_eV_per_angstrom": 0.189, "dopants": {"B": {"effective_coordination_number": 2.99, "oxygen_bond_angstrom": 1.371, "share_of_its_oxygens_on_Si": 0.17, "share_of_its_oxygens_on_Hf": 0.83}, "Gd": {"effective_coordination_number": 5.54, "oxygen_bond_angstrom": 2.316, "share_of_its_oxygens_on_Si": 0.44, "share_of_its_oxygens_on_Hf": 0.59}}, "Si_O_Si_bridges": 42, "oxygens_on_one_Si": 12, "O_O_bonds": 0}, "structure_from_the_learned_potentials": {"cell_angstrom": [10.5, 10.5, 30.0], "elements": "Si O Si O O O O Si Si Si O Si Si O O O O O Si O O O Si Si O O Si O O Si Si O Si O O O O O Si O O Si O O O O O Si Si O O O O Si Si O O O O O O Si Si O O O O Si O Si O O O Hf Hf O Hf Hf O Hf Hf O O O O O O O O O Hf Hf Hf O O O O O O O Hf Hf Hf Hf O O O O Hf O O O Hf O O Hf O O O O O Hf O O O O O Hf O O O O Hf O Hf Hf Hf Hf O O O O O Hf O O O Gd O Gd Gd O O B O O O B O Gd Gd O Gd O", "tags": "11111001000011011001110101010110000100111000010100101100000111001011101122211121121121111122211112121112121211111212221211212212111211111211122111111111111111111111", "positions_angstrom": [[7.462, 5.641, 10.165], [1.609, 2.964, 14.955], [1.667, 4.135, 10.978], [3.026, 0.981, 12.818], [7.229, 0.447, 10.196], [4.228, 0.771, 6.373], [3.615, 0.023, 8.727], [10.424, 6.506, 10.474], [8.544, 1.323, 6.489], [1.654, 8.799, 6.993], [7.317, 7.693, 6.47], [6.32, 3.353, 6.525], [3.662, 7.752, 12.065], [7.541, 4.022, 9.83], [10.498, 6.438, 8.914], [6.736, 5.851, 11.586], [8.976, 5.888, 10.832], [3.289, 8.769, 6.824], [4.272, 9.977, 7.342], [5.676, 0.645, 12.47], [3.216, 9.237, 11.482], [7.148, 5.542, 14.346], [1.027, 1.058, 6.204], [6.067, 3.413, 9.437], [3.034, 5.487, 8.39], [5.532, 2.378, 10.536], [7.544, 6.204, 7.113], [0.208, 7.987, 10.981], [8.376, 9.32, 8.353], [4.522, 1.108, 13.485], [8.747, 1.77, 14.798], [3.107, 3.1, 7.499], [0.102, 6.146, 7.334], [7.594, 2.522, 5.94], [7.888, 10.376, 6.073], [0.8, 9.953, 12.44], [9.104, 5.886, 6.806], [1.35, 9.315, 8.535], [2.249, 10.461, 11.814], [9.686, 10.374, 10.368], [0.952, 5.565, 11.247], [2.081, 4.222, 8.034], [1.308, 1.248, 7.81], [0.946, 4.78, 7.027], [2.177, 1.953, 5.426], [3.788, 3.698, 16.48], [8.712, 1.345, 8.133], [6.591, 1.417, 11.345], [7.343, 9.203, 7.073], [6.665, 4.953, 6.532], [7.655, 2.322, 12.086], [1.139, 9.95, 5.946], [5.053, 7.871, 12.851], [3.844, 5.493, 9.859], [8.544, 0.18, 9.257], [5.803, 9.532, 7.465], [6.145, 2.661, 8.003], [0.892, 7.412, 6.685], [7.179, 6.339, 8.691], [7.7, 3.025, 14.838], [1.332, 3.692, 9.43], [0.548, 3.339, 13.77], [2.012, 0.276, 8.921], [4.918, 3.121, 5.688], [3.251, 4.404, 10.934], [10.025, 1.533, 5.844], [1.847, 0.754, 10.442], [10.015, 9.346, 11.582], [5.227, 4.792, 9.398], [3.613, 2.255, 6.199], [3.883, 6.9, 10.62], [8.934, 8.725, 12.587], [2.091, 9.698, 22.725], [9.097, 8.026, 23.855], [0.358, 5.59, 22.247], [0.412, 6.136, 20.26], [9.086, 2.702, 21.704], [7.235, 0.696, 19.218], [9.106, 4.6, 22.753], [2.463, 5.312, 16.893], [5.556, 7.738, 19.992], [7.348, 6.781, 23.983], [7.011, 4.597, 17.156], [7.359, 1.186, 21.398], [5.595, 1.634, 23.43], [7.463, 10.496, 17.314], [7.484, 8.328, 19.882], [5.248, 7.692, 17.956], [10.161, 4.734, 13.968], [2.142, 1.542, 19.938], [3.838, 0.299, 23.262], [7.339, 0.298, 23.274], [5.594, 8.035, 23.849], [4.29, 6.13, 16.442], [3.865, 3.648, 21.223], [9.025, 5.755, 18.627], [0.448, 9.238, 15.416], [3.85, 9.221, 24.565], [10.052, 3.804, 17.053], [9.098, 1.63, 23.446], [1.388, 8.425, 16.946], [3.237, 2.002, 15.768], [2.2, 7.647, 20.082], [3.858, 5.593, 22.246], [3.854, 6.349, 20.342], [2.096, 1.634, 23.428], [6.699, 5.831, 20.197], [2.086, 7.128, 22.049], [3.627, 0.288, 19.361], [3.734, 8.92, 20.269], [9.049, 7.417, 15.1], [4.093, 1.091, 21.376], [2.174, 2.674, 21.642], [5.608, 4.607, 22.742], [9.894, 8.414, 17.755], [0.337, 0.296, 23.272], [5.588, 7.127, 22.043], [3.847, 6.779, 23.986], [8.905, 3.112, 19.545], [0.343, 9.216, 24.574], [3.539, 8.423, 16.51], [7.274, 4.274, 19.084], [7.337, 9.219, 24.574], [0.437, 8.793, 20.311], [2.107, 4.604, 22.744], [0.348, 6.776, 23.992], [7.353, 3.7, 21.367], [7.362, 5.591, 22.245], [0.402, 3.678, 21.101], [5.569, 10.136, 19.169], [9.046, 0.068, 19.518], [5.596, 9.699, 22.713], [8.69, 9.317, 15.965], [1.857, 4.316, 18.431], [0.447, 0.328, 19.538], [9.329, 7.706, 19.632], [5.601, 2.688, 21.663], [2.094, 8.03, 23.854], [4.577, 2.611, 14.199], [9.553, 1.6, 16.234], [0.183, 1.174, 21.439], [9.1, 7.123, 22.047], [9.091, 9.694, 22.728], [0.025, 4.371, 19.086], [1.219, 3.265, 12.263], [6.174, 2.529, 19.392], [6.834, 8.649, 15.466], [8.12, 4.246, 12.768], [9.884, 2.209, 13.697], [8.862, 5.42, 15.973], [5.436, 9.809, 16.647], [8.302, 0.249, 14.593], [0.349, 1.875, 18.155], [4.333, 7.388, 16.977], [1.95, 9.75, 18.497], [4.374, 0.329, 14.916], [1.193, 6.534, 15.874], [10.158, 2.416, 17.128], [3.826, 0.97, 17.428], [7.046, 7.638, 13.458], [5.734, 4.28, 15.466], [2.144, 6.923, 18.206], [0.531, 7.59, 13.902], [2.445, 7.265, 13.01]]}, "structure_after_r2SCAN": {"cell_angstrom": [10.5, 10.5, 30.0], "elements": "Si O Si O O O O Si Si Si O Si Si O O O O O Si O O O Si Si O O Si O O Si Si O Si O O O O O Si O O Si O O O O O Si Si O O O O Si Si O O O O O O Si Si O O O O Si O Si O O O Hf Hf O Hf Hf O Hf Hf O O O O O O O O O Hf Hf Hf O O O O O O O Hf Hf Hf Hf O O O O Hf O O O Hf O O Hf O O O O O Hf O O O O O Hf O O O O Hf O Hf Hf Hf Hf O O O O O Hf O O O Gd O Gd Gd O O B O O O B O Gd Gd O Gd O", "tags": "11111001000011011001110101010110000100111000010100101100000111001011101122211121121121111122211112121112121211111212221211212212111211111211122111111111111111111111", "positions_angstrom": [[7.423, 5.653, 10.154], [1.595, 3.072, 14.92], [1.702, 4.171, 10.966], [2.934, 0.953, 12.8], [7.197, 0.396, 10.147], [4.228, 0.771, 6.373], [3.615, 0.023, 8.727], [10.389, 6.513, 10.467], [8.544, 1.323, 6.489], [1.654, 8.799, 6.993], [7.317, 7.693, 6.47], [6.32, 3.353, 6.525], [3.68, 7.79, 11.945], [7.54, 4.016, 9.874], [10.498, 6.438, 8.914], [6.656, 5.859, 11.54], [8.929, 5.932, 10.828], [3.289, 8.769, 6.824], [4.272, 9.977, 7.342], [5.581, 0.561, 12.357], [3.071, 9.226, 11.403], [7.197, 5.489, 14.204], [1.027, 1.058, 6.204], [6.069, 3.403, 9.437], [3.034, 5.487, 8.39], [5.518, 2.364, 10.518], [7.544, 6.204, 7.113], [0.195, 7.971, 11.036], [8.376, 9.32, 8.353], [4.461, 1.056, 13.384], [8.749, 1.722, 14.596], [3.107, 3.1, 7.499], [0.102, 6.146, 7.334], [7.594, 2.522, 5.94], [7.888, 10.376, 6.073], [0.711, 9.979, 12.414], [9.104, 5.886, 6.806], [1.35, 9.315, 8.535], [2.149, 10.466, 11.783], [9.721, 10.403, 10.312], [0.896, 5.555, 11.247], [2.081, 4.222, 8.034], [1.308, 1.248, 7.81], [0.946, 4.78, 7.027], [2.177, 1.953, 5.426], [3.803, 3.628, 16.375], [8.712, 1.345, 8.133], [6.546, 1.344, 11.298], [7.343, 9.203, 7.073], [6.665, 4.953, 6.532], [7.642, 2.175, 12.071], [1.139, 9.95, 5.946], [5.066, 8.048, 12.688], [3.877, 5.535, 9.818], [8.544, 0.18, 9.257], [5.803, 9.532, 7.465], [6.145, 2.661, 8.003], [0.892, 7.412, 6.685], [7.179, 6.339, 8.691], [7.674, 2.94, 14.699], [1.357, 3.7, 9.435], [0.567, 3.395, 13.692], [2.012, 0.276, 8.921], [4.918, 3.121, 5.688], [3.27, 4.506, 10.938], [10.025, 1.533, 5.844], [1.809, 0.792, 10.42], [9.956, 9.368, 11.538], [5.238, 4.784, 9.372], [3.613, 2.255, 6.199], [3.939, 6.979, 10.491], [8.748, 8.781, 12.373], [2.096, 9.698, 22.42], [9.102, 8.027, 23.551], [0.363, 5.59, 21.942], [0.409, 6.119, 19.969], [9.084, 2.689, 21.423], [7.278, 0.7, 18.953], [9.111, 4.601, 22.448], [2.46, 5.214, 16.684], [5.565, 7.711, 19.712], [7.352, 6.782, 23.678], [6.983, 4.55, 16.955], [7.379, 1.192, 21.121], [5.6, 1.634, 23.125], [7.524, 10.546, 17.077], [7.483, 8.261, 19.602], [5.199, 7.642, 17.69], [10.194, 4.8, 13.823], [2.145, 1.452, 19.725], [3.843, 0.299, 22.958], [7.344, 0.298, 22.969], [5.599, 8.035, 23.544], [4.258, 6.074, 16.145], [3.863, 3.633, 20.956], [9.005, 5.709, 18.383], [0.493, 9.146, 15.186], [3.854, 9.221, 24.261], [10.03, 3.728, 16.849], [9.102, 1.631, 23.141], [1.425, 8.351, 16.703], [3.209, 1.972, 15.646], [2.222, 7.658, 19.79], [3.863, 5.593, 21.941], [3.857, 6.334, 20.055], [2.101, 1.635, 23.123], [6.674, 5.804, 19.916], [2.091, 7.128, 21.744], [3.655, 0.25, 19.162], [3.778, 8.89, 20.037], [9.07, 7.413, 14.875], [4.13, 1.088, 21.095], [2.172, 2.677, 21.355], [5.613, 4.607, 22.438], [9.913, 8.373, 17.519], [0.342, 0.297, 22.968], [5.593, 7.127, 21.738], [3.852, 6.78, 23.681], [8.891, 3.041, 19.277], [0.348, 9.217, 24.269], [3.505, 8.364, 16.226], [7.262, 4.234, 18.855], [7.342, 9.22, 24.269], [0.438, 8.757, 20.084], [2.112, 4.605, 22.439], [0.353, 6.776, 23.687], [7.363, 3.702, 21.091], [7.367, 5.591, 21.94], [0.395, 3.666, 20.825], [5.616, 10.123, 18.916], [9.052, -0.013, 19.296], [5.601, 9.7, 22.409], [8.764, 9.277, 15.741], [1.832, 4.254, 18.228], [0.453, 0.26, 19.3], [9.342, 7.685, 19.395], [5.607, 2.692, 21.375], [2.098, 8.03, 23.549], [4.532, 2.57, 14.057], [9.613, 1.522, 15.991], [0.162, 1.171, 21.157], [9.105, 7.124, 21.743], [9.096, 9.694, 22.423], [0.005, 4.327, 18.841], [1.315, 3.276, 12.24], [6.153, 2.513, 19.163], [6.901, 8.604, 15.34], [8.147, 4.162, 12.644], [9.884, 2.29, 13.537], [8.845, 5.45, 15.854], [5.476, 9.772, 16.479], [8.355, 0.197, 14.351], [0.374, 1.791, 17.922], [4.293, 7.329, 16.697], [1.976, 9.632, 18.303], [4.334, 0.296, 14.813], [1.18, 6.44, 15.691], [10.181, 2.346, 16.904], [3.786, 0.944, 17.266], [7.043, 7.596, 13.292], [5.708, 4.243, 15.25], [2.199, 6.854, 17.953], [0.576, 7.378, 13.689], [2.558, 7.128, 12.895]]}, "run_times": ["melt and quench of 2 cells with the learned potential PET-MAD, 64 runs (164 atoms): 2,567 to 9,556 s each on 4 vCPUs (AMD EPYC, Intel Xeon).", "r²SCAN relaxation in VASP, 128 runs (164 atoms): 756 to 5,720 s each on 16 vCPUs (AMD EPYC, Intel Xeon).", "HSE06 single point in VASP, 4 runs (164 atoms): 1,456 to 2,248 s each on 16 vCPUs (AMD EPYC, Intel Xeon)."]}